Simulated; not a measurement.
{"formula": "InSbS3", "space_group": "Pnma", "property": "point defect", "of": {"defect": "N on S's site", "site": ["S", "4c", 0.3094, 0.25, 0.2082]}, "method": {"name": "r²SCAN+rVV10 supercell at one k-point, searched from several starting structures in PBEsol, corrected for its size, and set against HSE06's band edges, with the energies of the states that are stable or nearly so from a larger supercell of 120 atoms", "program": "VASP 6.6.1, with our DFT code for the band edges and the permittivity, and pydefect 0.10.1 for the correction", "known_error": "Twenty-four acceptors' levels were 0.26 eV from measured ones on average, and mostly too deep; formation energies were 0.5 eV off for Schottky and Frenkel pairs, nearly all in halides, and a like calculation of neutral oxygen vacancies was 0.8 eV off; those tests had no larger supercell, with which 21 acceptors' error fell from 0.22 to 0.16 eV."}, "notes": ["Charges from +3 to −1 were calculated, in a supercell of 60 atoms whose images lie 10.1 Å apart. There, at one mean-value k-point, away from Γ, VASP relaxed 94 defect structures with PBEsol, and then, with r²SCAN+rVV10, the best at each charge that the defect held. A relaxation stops, often at its first step in the second functional, once it is predicted to gain under 4 meV more in the first or 8 meV in the second, and that gain is counted. One that runs out of steps may have up to 50 meV left. The size correction (after Kumagai and Oba) uses a static permittivity of 16 to 37 by axis. Each of three sites of S had its own search through the charges. The numbers here are for the site S3, on which the defect costs least in r²SCAN+rVV10, to within 0.05 eV, at a charge of +3.", "N₂ is taken as no richer than at 1000 K and 1 bar, and all else is at 0 K.", "Only the nearest neighbours are listed, so longer bonds may be left out. An element's sites are numbered in the order in which the structure lists them.", "The remaining notes are on the crystal's structure and ground state.", "The gap in r²SCAN+rVV10 is typically 20 to 30% too narrow, by our tests."], "caution": "Some of these results are doubtful; see the notes after them.", "values": {"host_band_gap_eV": 2.14, "stable_charges": [3, -1], "transition_levels": [{"charges": "+3/-1", "above_valence_band_eV": 0.74, "below_conduction_band_eV": 1.4}], "formation_energy_with_fermi_level_at_valence_band_top_eV": {"+3": 0.55, "+2": 1.71, "+1": 2.31, "0": 3.07, "-1": 3.49}, "formation_energy_with_fermi_level_in_mid_gap_eV": 2.42, "growth_for_these_energies": {"favours_the_defect": "most", "chemical_potentials_from_elements_at_0_K_eV": {"N": -1.03, "S": -0.57}, "in_equilibrium_with": ["N₂ gas at 1000 K and 1 bar", "elemental Sb", "solid In₂S₃ from the Materials Project"]}, "capture_of_a_carrier": {"charge_before": 0, "captures": "electron", "zero_phonon_line_eV": 1.72, "relaxation_energy_eV": 0.5, "mean_phonon_energy_meV": 26, "huang_rhys_factor": 18.8, "classical_barrier_to_nonradiative_capture_eV": 0.75, "emission_peak_if_radiative_eV": 1.22, "emission_width_at_300_K_eV": 0.39}}, "structure": {"cell": {"a": 9.325, "b": 3.824, "c": 13.277}, "sites": [["In", "4c", 0.1526, 0.25, 0.0438], ["Sb", "4c", 0.0268, 0.25, 0.6505], ["S", "4c", 0.001, 0.25, 0.8833], ["S", "4c", 0.1587, 0.25, 0.484], ["S", "4c", 0.3094, 0.25, 0.2082]], "relaxed_in": "r²SCAN+rVV10", "starting_structure": "a calculated one from the Materials Project"}, "ground_state": {"method": "r²SCAN+rVV10", "program": "our DFT code", "energy_above_hull_meV_per_atom": 0, "magnetic_order": "none"}, "notes_on_the_results": {"notes": ["Aligned by the mean electrostatic potential, HSE06's valence-band top lies 0.30 eV below r²SCAN+rVV10's, and its conduction-band bottom 0.21 eV above r²SCAN+rVV10's, whose gap is 1.62 eV with the supercell's settings. These values leave out spin–orbit coupling, which narrows the ground state's gap by 0.03 eV. Unless it is said below, a deep level stays put while those edges move, so its depth changes by that edge's shift.", "With r²SCAN+rVV10, VASP also relaxed the states that are stable or nearly so in a larger supercell, of 120 atoms whose images lie 14.8 Å apart, and corrected them likewise. That changed their energies by +0.03 eV at +3, 0.00 eV at +2, −0.08 eV at +1, −0.04 eV at 0 and −0.07 eV at −1. The results include those changes, while the structures, the relaxation that follows a capture and any other state's energy are the first cell's. Counting from the valence-band top, the first cell alone gave (+3/−1) at 0.76 eV.", "The level (+3/−1) takes more than one electron at once (negative U), and there the charge +2 lies 0.42 eV higher, +1 lies 0.29 eV higher and 0 lies 0.32 eV higher.", "At a charge of −1, it has 2 Sb at 2.07 Å and 1 In at 2.21 Å, where S had 2 Sb at 2.56 Å and 1 In at 2.63 Å, and lies 0.6 Å off the site. At a charge of +3, it has 1 S at 1.70 Å, 2 Sb at 2.23 to 2.30 Å and 1 In at 2.35 Å, where S had 2 Sb at 2.56 Å and 1 In at 2.63 Å, and lies 0.6 Å off the site, and one S atom has moved 2.8 Å towards the defect's site.", "At a charge of +1 it or the atoms near it can rearrange, but the best such structure that was found misses being stable by 0.29 eV where it comes nearest: it has 1 S at 1.81 Å, 2 Sb at 2.15 to 2.35 Å and 1 In at 2.26 Å, where S had 2 Sb at 2.56 Å and 1 In at 2.63 Å, and lies 1.5 Å off the site, and one Sb atom has moved 0.8 Å off its site.", "At a charge of 0 the defect can capture an electron from the conduction-band bottom, which frees 1.72 eV. The atoms then move, by 5.6 amu^½ Å in mass-weighted distance, and give 0.50 eV to phonons, so the emission peaks at 1.22 eV. Of that relaxation, 0.12 eV is the correction for the cell's size, mostly for the ions' polarisation beyond it. The motion and its forces are only those within the cell. By the forces that set off that motion, the phonons' mean energy is 26 meV, and so the Huang–Rhys factor is 19. That makes the band 0.27 eV wide at half its height in the cold, and 0.39 eV at 300 K. The two states' parabolas cross 0.75 eV up, which is the classical barrier to capture without light. Any error in HSE06's gap passes into these energies. This capture is at the level (0/−1), 0.42 eV above the valence-band top and 1.72 eV below the conduction-band bottom. That isn't among the levels above, since the state at a charge of 0 misses being stable by 0.32 eV where it comes nearest. In that state, with one unpaired electron and 62% of the atoms' spin on one N, it has 2 Sb at 2.13 Å and 1 In at 2.26 Å, where S had 2 Sb at 2.56 Å and 1 In at 2.63 Å, and lies 0.8 Å off the site. Stiff modes rule the phonons' mean energy, so the Huang–Rhys factor is a lower bound. In our tests in GaN, this method's emission peaks were 0.15 to 0.9 eV too low.", "At a charge of +3 at least one starting structure didn't settle, or rearranged the whole cell, and is left out.", "The levels on the other sites are only for information, and are from r²SCAN+rVV10's energies in the first supercell, counted from HSE06's valence-band top. On S1 it costs 0.08 eV more in mid-gap, and has (+3/−1) unsettled at 0.67 eV. On S2 it costs 0.44 eV more in mid-gap, and has (+3/+2) at 0.61 eV; (+2/+1) at 0.62 eV; (+1/−1) unsettled at 0.71 eV. So a lower state on another site may have been missed.", "The remaining notes are on the crystal's structure and ground state.", "Learned potentials relaxed some other structures of this formula and put them higher, and DFT didn't calculate them, so one may still be lower."]}, "run_times": {"this_property": ["Our DFT code, r²SCAN single point, 2 runs (20 atoms): 11 s (20 k-points) and 27 s (84 k-points) on 4 vCPUs (AMD EPYC).", "Our DFT code, r²SCAN single point with band energies, 2 runs (20 atoms, 20 k-points): 8 s (bands at 24 k-points) and 14 s (bands at 67 k-points) on 16 vCPUs (AMD EPYC).", "Our DFT code, r²SCAN single point with band energies (20 atoms, 48 k-points, bands at 4 k-points): 20 s on 4 vCPUs (AMD EPYC).", "Our DFT code, HSE06 single point with band energies (20 atoms, 24 k-points, bands at 7 k-points): 4.7 min on 16 vCPUs (AMD EPYC).", "Our DFT code, r²SCAN DFPT Γ-point phonons, permittivity and Born charges with their ground state (20 atoms, 36 k-points, further k-points of its own for the field's response): 95 s on 16 vCPUs (AMD EPYC).", "pydefect, finite-size charge corrections, 121 runs: 2 to 5 s each on 4 vCPUs, summing to 5.4 min.", "Its runs, timed or not, include those on the perfect crystal, and any on an element, but not those behind its hull of competing phases."]}}